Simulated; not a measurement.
{"formula": "MgHf3", "space_group": "I4/mmm", "property": "Bader charges", "method": {"name": "r²SCAN, with Bader's analysis of the density", "program": "our DFT code", "known_error": "In our tests on over 100 crystals, our DFT code's and VASP's mean charges of an element differed by 0.01 e in the median, and by about 0.3 e at most, in perchlorates, where our DFT code's match a calculation with all the electrons."}, "notes": ["Sites are numbered by element in the order of the structure's list, and are given only where an element's atoms differ by 0.05 e or more.", "A Bader charge is not an oxidation state: in a salt it's usually smaller, and in an alloy it also counts how the atoms share the space.", "Our own script averages the atoms' charges, and gives any maximum of the density on a bond between two like atoms of a non-metal or metalloid to those atoms.", "Electrons between the atoms, as in an electride, count as an atom's unless the density has a maximum there.", "The values leave out spin–orbit coupling."], "values": {"mean_charges_e": {"Mg": 1.48, "Hf": -0.49}, "charges_of_unlike_sites_e": {"Hf1": -0.71, "Hf2": -0.38}, "mean_basin_volumes_Å3": {"Mg": 6.2, "Hf": 26.8}}, "structure": {"cell": {"a": 4.388, "c": 8.992}, "sites": [["Mg", "2a", 0, 0, 0], ["Hf", "2b", 0, 0, 0.5], ["Hf", "4d", 0, 0.5, 0.25]], "relaxed_in": "r²SCAN", "starting_structure": "a calculated one from the Materials Project"}, "ground_state": {"method": "r²SCAN", "program": "our DFT code", "energy_above_hull_meV_per_atom": 102, "magnetic_order": "none"}, "run_times": {"this_property": ["Our DFT code, r²SCAN single point with Bader charges (4 atoms, 15×15×15 k-mesh): 53 s on 4 vCPUs (Intel Xeon)."]}}